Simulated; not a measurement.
{"formula": "Rb2Hg2IrO6", "space_group": "P-1", "property": "electric field gradients and quadrupole couplings", "method": {"name": "r²SCAN", "program": "dft", "known_error": "These runs use the DFT code's usual PAW data, as the ground state did."}, "notes": ["The gradients are for atoms at rest. Vzz is the tensor's principal value of largest size. A coupling is the size of eQVzz/h, for the isotope's tabulated quadrupole moment Q (Stone, IAEA, INDC(NDS)-0833, 2021). A site's number counts its element's sites in the structure's order.", "Spin–orbit coupling is left out, which can move the gradients at and beside Hg and Ir. In our tests it moved some heavy elements' by next to nothing, and Bi's in Bi₂Se₃ by over half.", "We haven't compared a gradient at Hg with measurement, so the known error doesn't cover it.", "The gradients are those of the magnetic state, whose order, uneven filling of the orbitals or slight distortion can give a site a gradient or an asymmetry that the structure's symmetry forbids. Where it makes a site's atoms differ, the largest is given. An NQR line leaves out the hyperfine field of that order, which would split it.", "The gradient at Ir depends on how its open d shell is filled, which spin–orbit coupling, left out here, can change. In our tests on four salts of Fe with nearly degenerate d orbitals, the splittings were mostly 1.6 to 3 times too large.", "The remaining notes are on the crystal's structure and ground state.", "The magnetic orders were compared without spin–orbit coupling, which is strong on Ir, and can change which is lowest.", "r²SCAN can choose the wrong magnetic order, or give one to a crystal that really has none."], "caution": "Some of these results are doubtful; see the notes after them.", "structure": {"cell": {"a": 5.746, "b": 6.12, "c": 6.736, "alpha": 103.02, "beta": 101.38, "gamma": 114.97}, "sites": [["Rb", "2i", 0.1546, 0.7962, 0.4842], ["Hg", "2i", 0.3667, 0.7033, 0.0013], ["Ir", "1a", 0, 0, 0], ["O", "2i", 0.0069, 0.6839, 0.853], ["O", "2i", 0.2357, 0.1978, 0.8531], ["O", "2i", 0.3068, 0.0962, 0.2304]], "relaxed_in": "r²SCAN", "starting_structure": "a calculated one from the Alexandria database"}, "values": {"sites": {"Rb": {"Vzz_1e21_V_per_m2": -6.71, "asymmetry": 0.56, "isotope": "87Rb", "quadrupole_coupling_size_MHz": 21.7, "highest_NQR_line_MHz": 11.4}, "Hg": {"Vzz_1e21_V_per_m2": -57.3, "asymmetry": 0.24, "Vzz_axis": "towards a neighbouring O", "isotope": "201Hg", "quadrupole_coupling_size_MHz": 536, "highest_NQR_line_MHz": 271}, "Ir": {"Vzz_1e21_V_per_m2": -42.5, "asymmetry": 0.1, "isotope": "191Ir", "quadrupole_coupling_size_MHz": 840, "highest_NQR_line_MHz": 420}, "O1": {"Vzz_1e21_V_per_m2": 9.73, "asymmetry": 0.81, "isotope": "17O", "quadrupole_coupling_size_MHz": 6.02, "highest_NQR_line_MHz": 1.64}, "O2": {"Vzz_1e21_V_per_m2": 9.74, "asymmetry": 0.8, "isotope": "17O", "quadrupole_coupling_size_MHz": 6.03, "highest_NQR_line_MHz": 1.65}, "O3": {"Vzz_1e21_V_per_m2": 2.16, "asymmetry": 0.71, "isotope": "17O", "quadrupole_coupling_size_MHz": 1.34, "highest_NQR_line_MHz": 0.372}}}, "ground_state": {"method": "r²SCAN", "program": "dft", "energy_above_hull_meV_per_atom": 37, "magnetic_order": "antiferromagnetic"}, "notes_on_the_results": {"notes": ["The gradient at Ir is less sure than the known error says.", "Where the asymmetry is near 1, Vzz's sign and axis say little.", "The remaining notes are on the crystal's structure and ground state.", "The crystal's relaxation began in space group C2/m with 11 atoms in the primitive cell, and didn't keep that symmetry.", "Against the structure on which the magnetic orders were first compared, the lowest one's relaxation strains the crystal by up to 6.5% and shifts atoms by up to 0.47 Å.", "Without a U, the gap in r²SCAN of a compound with moments on an open d shell can be several times too narrow."]}, "run_times": {"this_property": ["r²SCAN single point with electric field gradients (22 atoms, 108 k-points, spin-polarised): 50 s on 16 vCPUs (Intel Xeon)."]}}